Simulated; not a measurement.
{"formula": "TiSbPoO6", "space_group": "P312", "property": "relaxed structure and formation energy", "method": {"name": "r²SCAN", "program": "our DFT code", "known_error": "On oxides and halides in our tests, it missed measured formation enthalpies by 0.07 eV per atom and volumes by 1% on average."}, "notes": ["A learned potential took the relaxation's first steps, and DFT finished it. No distortion of lower symmetry was looked for, except any that an order of spins or orbitals brings, so the crystal may be unstable against one.", "The values with spin–orbit coupling rest on a further run, with no atom moved and the spins started along c. All the others leave it out. In our tests on six compounds, our DFT code and VASP differed by 0.01 eV per atom on average in the coupling's effect on the formation energy.", "The hull is built from a list of measured and predicted phases of these elements, in the same method. Most of those were relaxed by a learned potential and then loosely by DFT, which in a few left the potential's cell as it was.", "In our tests the cohesive energies of 22 transition metals missed by 0.4 eV per atom on average, and a compound carries its elements' errors in proportion.", "Without spin–orbit coupling, which lowers free atoms of Tl, Pb, Bi and Po, the cohesive energy is too high.", "The density takes Po's mass number as 209.", "Through its 6 O, Ti shares edges with 3 Sb, and corners with 6 Po. Through its 6 O, Sb shares edges with 3 Ti, and corners with 6 Po. Through its 6 O, Po shares corners with 6 Ti and 6 Sb.", "Our list of phases has no other structure of this formula, so none was compared.", "Nearly all the compounds of Po from which the hull is built are copies of like elements' compounds, so a missing competing phase is likelier than usual.", "Polonium has no stable isotope, so this crystal is radioactive.", "Without a U, r²SCAN can turn an insulating oxide or halide with moments into a metal.", "r²SCAN can give a metal moments that are too large, or that the real one lacks, and can choose the wrong order."], "caution": "Some of these results are doubtful; see the notes after them.", "structure": {"cell": {"a": 5.307, "c": 4.715}, "sites": [["Ti", "1a", 0, 0, 0], ["Sb", "1c", "1/3", "2/3", 0], ["Po", "1f", "2/3", "1/3", 0.5], ["O", "6l", 0.0199, 0.3272, 0.7721]], "relaxed_in": "r²SCAN", "before_relaxation": {"source": "a guess, made by putting other elements into another crystal's structure, with its cell estimated from like compounds, by learned potentials and a fit to DFT's volumes", "space_group": "P312", "cell": {"a": 5.254, "c": 4.786}, "sites": [["Ti", "1a", 0, 0, 0], ["Sb", "1c", "1/3", "2/3", 0], ["Po", "1f", "2/3", "1/3", 0.5], ["O", "6l", 0.0269, 0.3297, 0.776]]}}, "values": {"formation_energy_eV_per_atom": -1.821, "energy_above_hull_meV_per_atom": 151, "cohesive_energy_eV_per_atom": 4.76, "band_gap_eV": 0.0, "states_at_fermi_level_per_eV_per_atom": 0.21, "unenhanced_sommerfeld_coefficient_mJ_per_K2_per_mol_of_atoms": 0.49, "density_g_per_cm3": 6.85, "volume_Å3_per_atom": 12.78, "magnetic_order": "antiferromagnetic", "kind_of_order_is_decided_in_this_method": true, "net_moment_μB_per_formula_unit": 0.0, "formation_energy_with_spin_orbit_eV_per_atom": -1.771, "band_gap_with_spin_orbit_eV": 0.0, "states_at_fermi_level_with_spin_orbit_per_eV_per_atom": 0.44, "dimensions_of_bonding": 3, "is_polar": false, "nearest_neighbours_Å": {"Ti–O": 2.0, "Sb–O": 2.04, "Po–O": 2.29}, "neighbours": {"Ti": "6 O at 2.00 Å [TiO₆ octahedron, angles 82 to 94°]", "Sb": "6 O at 2.04 Å [SbO₆ octahedron, angles 80 to 95°]", "Po": "6 O at 2.29 Å [PoO₆ octahedron]", "O": "1 Ti at 2.00 Å, 1 Sb at 2.04 Å and 1 Po at 2.29 Å"}, "shortest_distances_of_other_pairs_Å": {"Ti–Sb": 3.06, "Ti–Po": 3.87, "Sb–Po": 3.87}, "lowest_mixture_of_other_formulas": [{"formula": "PoO2", "space_group": "Pbca", "share_of_atoms": 0.333, "formation_energy_eV_per_atom": -1.09, "structure_is_by_analogy": true}, {"formula": "SbO2", "space_group": "C2/c", "share_of_atoms": 0.333, "formation_energy_eV_per_atom": -1.499, "structure_is_from": "the Materials Project"}, {"formula": "TiO2", "space_group": "I4_1/amd", "share_of_atoms": 0.333, "formation_energy_eV_per_atom": -3.326, "structure_is_from": "the Materials Project"}], "energy_above_that_mixture_meV_per_atom": 151}, "notes_on_the_results": {"notes": ["The states at the Fermi level are averaged over about 0.1 eV. Its bands overlap so little that this average may be what gives it most of them, so they and the Sommerfeld coefficient are only rough.", "The formation energy is relative to ω-Ti (lower in r²SCAN than its usual form), rhombohedral Sb, simple cubic Po and O₂ molecules.", "The PoO₂ in the mixture lies 73 meV per atom below a measured form, which is in space group Fm-3m (COD 1534201).", "The TiO₂ in the mixture lies 14 meV per atom below its usual form, which is in space group P4_2/mnm (COD 9001681).", "The relaxed crystal is itself among the listed phases, one built by analogy with a form of LaTiSbO₆.", "Any gap is under 0.05 eV, as the valence and conduction bands touch or nearly do.", "With spin–orbit coupling it has no gap, as the valence and conduction bands overlap by at least 0.23 eV. Without it there is none, as they touch.", "The moments vanish in a run with spin–orbit coupling, so the magnetic order that is given may exist only without it."]}, "run_times": {"relaxation_and_ground_state": ["The learned potential PET-MAD, first guess at the structure, which DFT may not use (9 atoms): 9 s on 4 vCPUs (Intel Xeon).", "Our DFT code, r²SCAN single point, 8 runs: from 9 s (9 atoms, 150 k-points, light settings) to 56 s (9 atoms, 150 k-points, spin-polarised, light settings) on 4 vCPUs (Intel Xeon), summing to 4.5 min.", "Our DFT code, r²SCAN single point, 5 runs (spin-polarised): from 27 s (18 atoms, 96 k-points, light settings) to 52 s (9 atoms, 1,200 k-points) on 16 vCPUs, summing to 3.5 min.", "Our DFT code, r²SCAN relaxation, 3 runs: from 24 s (9 atoms, 392 k-points, 6 steps) to 1.9 min (9 atoms, 392 k-points, spin-polarised, 9 steps) on 16 vCPUs (Intel Xeon), summing to 3.2 min.", "Our DFT code, r²SCAN single point with band energies, 4 runs (18 atoms, 600 k-points, spin-polarised): from 63 s (bands at 24 k-points) to 2.8 min (bands at 146 k-points) on 16 vCPUs, summing to 6.7 min.", "Our DFT code, r²SCAN single point with density of states (18 atoms, 75 k-points, 600-point k-mesh for the density of states, spin-polarised): 28 s on 16 vCPUs (Intel Xeon).", "Our DFT code, r²SCAN+SOC single point with density of states, 3 runs (18 atoms, 75 k-points, 600-point k-mesh for the density of states): 5.5 to 8.1 min each on 16 vCPUs (Intel Xeon), summing to 20 min.", "Our DFT code, r²SCAN+SOC single point with band energies (18 atoms, 75 k-points, bands at 11 k-points): 3.5 min on 16 vCPUs (Intel Xeon).", "Together these used 10 vCPU-hours."]}}